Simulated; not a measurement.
{"formula": "Ho2UN4", "space_group": "Pbam", "property": "effective masses", "method": {"name": "r²SCAN without spin–orbit coupling or phonons, as the bare bands' conductivity masses, averaged over each edge's carriers at 300 K", "program": "Our DFT code and BoltzTraP2 26.3.1"}, "notes": ["A carrier's mass is the harmonic mean over directions.", "The distance to the next band is the least at one k-point, among the states within 0.1 eV of the edge.", "Real 4f levels, which are left out, can lie within the gap, and then take the place of a band edge.", "In reality an actinide's 5f bands are much changed by spin–orbit coupling and by correlation, which are left out, so the figures for any edge that is made of them are only a rough guide.", "Coordinates of k are in the reciprocal axes of the conventional cell.", "The remaining notes are on the crystal's structure and ground state.", "Ho is calculated as trivalent, with its 4f electrons held in the core, so their moment and levels are left out. Its PAW file is pslibrary's, regenerated with an added f projector that was set by agreement with VASP.", "In our tests against measurement, r²SCAN bound U₂N₃ too strongly, by 0.12 to 0.15 eV per atom, though it had UN's formation energy right.", "The gap in r²SCAN is typically 20 to 30% too narrow, by our tests.", "With spin–orbit coupling a gap in r²SCAN is usually too narrow, so it needn't be nearer the real one than the gap without.", "The ground state's values with spin–orbit coupling are our DFT code's without it, plus the changes that VASP finds in r²SCAN, since our DFT code can't add it with our PAW files that hold 4f electrons in the core."], "caution": "Some of these results are doubtful; see the notes after them.", "structure": {"cell": {"a": 5.758, "b": 9.626, "c": 3.517}, "sites": [["Ho", "4g", 0.0647, 0.3226, 0], ["U", "2b", 0, 0, 0.5], ["N", "4g", 0.2338, 0.0435, 0], ["N", "4h", 0.146, 0.8042, 0.5]], "relaxed_in": "r²SCAN", "starting_structure": "a calculated one from the Alexandria database"}, "values": {"electron_mass_mₑ": 3.2, "electron_masses_by_direction_mₑ": {"along c": 2.3, "along a": 2.5, "along b": 9.3}, "electron_density_of_states_mass_mₑ": 5.2, "effective_density_of_conduction_states_at_300_K_per_cm3": 3e+20, "conduction_bottom_at": "zone-boundary point k = (0.5, 0.5, 0)", "distance_to_the_next_conduction_band_eV": 0.0, "hole_mass_mₑ": 1.3, "hole_masses_by_direction_mₑ": {"along c": 1.0, "along b": 1.3, "along a": 1.9}, "hole_density_of_states_mass_mₑ": 1.3, "effective_density_of_valence_states_at_300_K_per_cm3": 3.9e+19, "valence_top_at": "zone-boundary point k = (0, 0, 0.5)", "distance_to_the_next_valence_band_eV": 0.29}, "ground_state": {"method": "r²SCAN", "program": "our DFT code", "energy_above_hull_meV_per_atom": 0, "magnetic_order_without_4f_moments": "none"}, "notes_on_the_results": {"notes": ["Two bands meet at the conduction bottom, to within 5 meV.", "HSE06 puts the conduction bottom at zone-boundary point k = (0.5, 0.5, 0.5), so the electrons' masses may differ from these.", "The gap of these bands, 1.24 eV, is well under HSE06's with spin–orbit coupling, 2.10, so their edges may be other states than the real ones, or have other shapes.", "The remaining notes are on the crystal's structure and ground state.", "The ground state's band edges weren't searched for again with spin–orbit coupling, so its gap with that may be too wide."], "on_the_method": {"known_error": "We have no test on bands as narrow as its electrons', whose masses depend strongly on the functional, and whose real carriers often hop as small polarons."}}, "run_times": {"this_property": ["Our DFT code, r²SCAN single point with band energies, 2 runs (14 atoms, 48 k-points): 21 s (bands at 33 k-points) and 28 s (bands at 54 k-points) on 4 vCPUs (Intel Xeon).", "Our DFT code, r²SCAN single point with band energies, 4 runs (14 atoms, 48 k-points): from 10 s (bands at 249 k-points) to 15 s (bands at 320 k-points) on 16 vCPUs (Intel Xeon), summing to 52 s.", "BoltzTraP2, band interpolation and Boltzmann transport (14 atoms, 6 bands, 578 irreducible k-points): 18 s on 4 vCPUs (Intel Xeon).", "Together these used 18 vCPU-minutes."]}}